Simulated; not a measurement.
{"formula": "V2CAs", "space_group": "P6_3/mmc", "property": "relaxed structure and ground state", "method": {"name": "r²SCAN+D3", "program": "dft", "in_general": "The crystal is relaxed with density functional theory in a plane-wave PAW code, using r²SCAN+D3, with spin. That is r²SCAN, a meta-GGA functional, with the D3(BJ) correction for dispersion forces. DFT starts from a learned potential's guess (PET-MAD or PET-OMat) where that lies near the starting structure, and from the starting structure too where the guess goes far. A few collinear magnetic orders are tried wherever a moment survives, and the relaxation keeps the starting symmetry unless such an order lowers it. All this is at 0 K, for perfectly ordered crystals, without zero-point energy, spin–orbit coupling or a Hubbard U. D3 adds an attraction between pairs of atoms, whose strength goes by their elements and their numbers of neighbours. It is used with Becke–Johnson damping and without its three-body term. D4 has one, but its pair terms differ too, since they depend on charges and have other fitted numbers. In the binding between layers, chains or molecules, that difference outweighed the triples in about half of 38 crystals that we compared. For some elements the pairs' strength can change abruptly with the number of neighbours, which put steps of up to 75 meV per atom in the energies of their measured crystals as we scaled the cells. Such steps turned up with Cr, Mn, Fe, Co, Ni, Ge, Mo, Tc, Ru, Pd, In, Sn, W, Re, Tl and Pb, though seldom with some of them."}, "structure": {"cell": {"a": 3.092, "c": 11.193}, "sites": [["V", "4f", "1/3", "2/3", 0.5919], ["C", "2a", 0, 0, 0], ["As", "2c", "1/3", "2/3", 0.25]], "relaxed_in": "r²SCAN+D3", "starting_structure": "a calculated one from the Materials Project", "before_relaxation": {"space_group": "P6_3/mmc", "cell": {"a": 3.114, "c": 11.252}, "sites": [["V", "4f", "1/3", "2/3", 0.5919], ["C", "2a", 0, 0, 0], ["As", "2c", "1/3", "2/3", 0.25]]}}, "values": {"volume_Å3_per_atom": 11.58, "density_g_per_cm3": 6.77, "formation_energy_eV_per_atom": -0.649, "band_gap_eV": 0.0, "magnetic_order": "none"}, "notes_on_the_results": {"notes": ["Relaxed V₂CAs: space group P6_3/mmc, 8 atoms in the primitive cell, 11.58 Å³ per atom, 6.77 g/cm³", "Neighbours: V has 3 C at 2.06 Å, 3 As at 2.51 Å and 9 V (3 at 2.72 and 6 at 3.09 Å) [VC₃As₃ octahedron, angles 76 to 97°]. C has 6 V at 2.06 Å. As has 6 V at 2.51 Å.", "Formation energy: −0.649 eV per atom, from bcc V (space group Im-3m), graphite (space group P6_3/mmc) and grey As (space group R-3m).", "Magnetism: no moments. No lower state came from starting with parallel or opposed spins.", "Band gap (r²SCAN+D3): none, so it is a metal. The density of states at the Fermi level, averaged over about 0.1 eV, is 0.58 per eV per atom."]}, "run_times": {"this_calculation": ["r²SCAN+D3 single point, 10 runs (8 atoms): from 6 s (484 k-points, light settings) to 15 s (484 k-points, spin-polarised, light settings) on 4 vCPUs (AMD EPYC), summing to 95 s.", "r²SCAN+D3 single point, 2 runs (16 atoms, 288 k-points, spin-polarised, light settings): 10 s each on 16 vCPUs (AMD EPYC).", "r²SCAN+D3 relaxation (8 atoms, 576 k-points, 5 steps): 17 s on 4 vCPUs (AMD EPYC).", "r²SCAN+D3 single point with band energies (8 atoms, 676 k-points, bands at 204 k-points): 9 s on 4 vCPUs (AMD EPYC).", "s-dftd3, D3 dispersion energies at several volumes (8 atoms): 1 s on 4 vCPUs (Intel Xeon).", "Together these used 13 vCPU-minutes."]}}